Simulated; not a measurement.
{"formula": "Sr2NbN3", "space_group": "C2/c", "property": "effective masses", "method": {"name": "r²SCAN without spin–orbit coupling or phonons, as the bare bands' conductivity masses, averaged over each edge's carriers at 300 K", "program": "The DFT code and BoltzTraP2 26.3.1", "known_error": "In our tests against HSE06 with spin–orbit coupling, r²SCAN's mean masses were 8% off for the electrons of 12 semiconductors and 13% off for the holes of nine, which were mostly too light."}, "notes": ["A carrier's mass is the harmonic mean over directions.", "The distance to the next band is the least at one k-point, among the states within 0.1 eV of the edge.", "Coordinates of k are in the reciprocal axes of the conventional cell.", "The remaining notes are on the crystal's structure and ground state.", "A crystal with this formula and space group has been made, but this one began from another, predicted structure, and needn't have the same arrangement of atoms.", "The gap in r²SCAN is typically 20 to 30% too narrow, by our tests."], "structure": {"cell": {"a": 10.952, "b": 7.151, "c": 6.055, "beta": 117.73}, "sites": [["Sr", "8f", 0.1673, 0.0908, 0.0791], ["Nb", "4e", 0, 0.4233, 0.25], ["N", "4e", 0, 0.1523, 0.25], ["N", "8f", 0.134, 0.4426, 0.0589]], "relaxed_in": "r²SCAN", "starting_structure": "a guess, made by putting other elements into another crystal's structure, and relaxing or resizing it with learned potentials"}, "values": {"electron_mass_mₑ": 0.54, "electron_masses_by_direction_mₑ": {"at 14° from [10−1]": 0.34, "along b": 0.75, "at 22° from [101]": 0.77}, "electron_density_of_states_mass_mₑ": 0.89, "effective_density_of_conduction_states_at_300_K_per_cm3": 2.1e+19, "conduction_bottom_at": "near k = (0.53, 0, −0.31)", "distance_to_the_next_conduction_band_eV": 0.87, "hole_mass_mₑ": 0.68, "hole_masses_by_direction_mₑ": {"at 8° from [10−1]": 0.3, "along b": 1.7, "at 28° from [101]": 2.1}, "hole_density_of_states_mass_mₑ": 0.97, "effective_density_of_valence_states_at_300_K_per_cm3": 2.4e+19, "valence_top_at": "Γ", "distance_to_the_next_valence_band_eV": 0.62}, "ground_state": {"method": "r²SCAN", "program": "dft", "energy_above_hull_meV_per_atom": 96, "magnetic_order": "none"}, "notes_on_the_results": {"notes": ["The remaining notes are on the crystal's structure and ground state.", "The crystal lies 96 meV per atom above another structure of this formula, one from the Materials Project in space group C2/c too but with its atoms arranged differently."]}, "run_times": {"this_property": ["r²SCAN single point with band energies, 3 runs (12 atoms, 48 k-points): from 7 s (bands at 1 k-point) to 17 s (bands at 76 k-points) on 4 vCPUs (Intel Xeon), summing to 36 s.", "r²SCAN single point with band energies, 4 runs (12 atoms, 48 k-points): from 9 s (bands at 249 k-points) to 20 s (bands at 288 k-points) on 16 vCPUs (Intel Xeon), summing to 51 s.", "BoltzTraP2, band interpolation and Boltzmann transport (12 atoms, 3 bands, 591 irreducible k-points): 32 s on 4 vCPUs (AMD EPYC).", "Together these used 18 vCPU-minutes."]}}